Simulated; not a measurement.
{"title": "NH₂* + H* → NH* + H₂(g), at two bonded surface atoms (Ga–NH₂ and N–H) on GaN(10-10)", "sort": "elimination from an adsorbed fragment", "process": "epitaxy on GaN from the vapour, or its doping, pretreatment or contamination", "equation": "NH₂* + H* → NH* + H₂(g)", "surface": "GaN(10-10): the unreconstructed m-plane. It is clean but for the reacting site. The site is two bonded surface atoms (Ga and N), of which the first bears NH₂ and the second H. In the equation, * marks a group on the surface.", "series": [{"series": "elimination from an adsorbed fragment, as the reaction changes (crystal: GaN; face: (10-10); cover of the other sites: none; site: two bonded surface atoms)", "what_changes": "the reaction", "here": "NH₂* + H* → NH* + H₂(g), at two bonded surface atoms (Ga–NH₂ and N–H)"}, {"series": "elimination from an adsorbed fragment, as the crystal changes (reaction: NH₂* + H* → NH* + H₂(g); face: (10-10); cover of the other sites: none; site: two bonded surface atoms)", "what_changes": "the crystal", "here": "GaN, at two bonded surface atoms (Ga–NH₂ and N–H)"}], "method": {"slab": "The slab has 6 atomic layers, and was built at the bulk's r²SCAN+rVV10 lattice constants. Its lowest two layers are held, as is the underside's ending of H. The top's reconstruction and cover were chosen, and weren't tested against others. For this record DFT relaxed all but the 48 held atoms of the slab's 116 (Ga₄₈N₄₉H₁₉), in a periodic cell of 12.71 by 10.35 Å at 90° (1.32 nm²) that is 22.5 Å high.", "dft": "Plane-wave PAW DFT in our DFT code, with a cutoff of 510 eV (around which the plane waves fade out), a 2×2 mesh of k-points shifted from Γ by 0.5 and 0.5 of a step, Gaussian smearing of 0.02 eV and a dipole correction. Each gas is one molecule in a box, at the same cutoff. Structures were converged on r²SCAN+rVV10's own forces, to 0.03 eV/Å unless a doubt says otherwise, by our optimiser, in which a learned potential only chooses the next point. Each energy is then a single point with a search for lower electronic states, magnetic ones included. The values in HSE06-D3(BJ), rev-vdW-DF2, RPBE and ωB97M-V are such single points on r²SCAN+rVV10's structures, and not those methods' own minima or saddles. RPBE has no dispersion term, so can put a state that dispersion binds, as it does a large adsorbed molecule, far too high.", "search": "Paths were searched with the potential PET-MAD (PET-MAD-S 1.6, learned from r²SCAN without spin), with D3(BJ) added. From 4 choices of reacting atoms it relaxed 282 poses with the bonds half made, tried to climb from 3 of them to saddles, and drove the bonds from 78 other starts, and found 3 paths, repeats included. The choices were of these sorts: the group's H leaves with the other site's H; the group's H leaves with the other site's H, and its N atom bonds to that site. One of the lowest paths was then tried in DFT. A path, or another reaction altogether, may exist.", "zero_point_terms": "They are harmonic, from the vibrations of 8 atoms at and around the reacting bonds, with all the others held. Each is for r²SCAN+rVV10's own states, and needn't suit a method whose value is between others.", "warnings": "The optimiser's points go through the program's interface for dynamics, which can warn of a trajectory's energy whenever the search jumps to an unrelated structure. A real change of electronic state at a given structure shows against its single point, and is then listed as a doubt."}, "known_errors": ["This sort of step hasn't been checked against measurements. Where 17 of our saddles' energies from the gas were set against experiments, mostly for small molecules on silicon and metals, r²SCAN+rVV10 was off by 0.38 eV on average (70% of their mean size), and too low in 16. On the same structures the error was 0.30 eV (55%) in rev-vdW-DF2, 0.28 eV (51%) in RPBE.", "In 94 random steps of this kind, a second search with two to four times the tries found a path more than 0.1 eV lower, or one with no barrier, in 6, where barriers averaged 1.0 eV. Six slower ones hadn't ended, and neither search can find a mechanism that wasn't among its routes.", "On our structures, mostly of non-metals, VASP's single points repeated 133 of r²SCAN+rVV10's barriers to 0.008 eV on average (1% of their mean size), and 159 reaction energies to 0.012 eV (1%). A finer k-mesh moved such values by under 0.01 eV on average (under 1%), and by 0.17 eV at most.", "Energies are electronic ones, extrapolated to no smearing, with no zero-point, thermal or entropy terms and no spin–orbit coupling. They hold for this slab and coverage, and the slab's size wasn't varied for this case."], "reacting_bonds": {"where_the_product's_search_began": "the group's H leaves with the other site's H, and its N atom bonds to that site", "bonds_to_form": ["H116–H113", "N114–N6"], "bonds_to_break": ["N114–H116", "N6–H113"]}, "outcome": "No path for this step was found, so the barrier is unknown. One search ended thus: “A fragment took another site first.” The product is the lowest that a separate search with the potential found, relaxed by DFT.", "values": [{"quantity": "barrier", "definition": "No path was found.", "eV": null}, {"quantity": "reaction energy", "definition": "The energy of the products apart less that of the surface before the step. It's negative where the step releases energy.", "eV": {"r²SCAN+rVV10": 3.89, "HSE06-D3(BJ)": 3.98, "rev-vdW-DF2": 3.61, "RPBE": 3.55, "ωB97M-V": 3.99}, "agreement": "The slab's 4 methods with dispersion agree on the sign, and span 0.38 eV, or 10% of r²SCAN+rVV10's value. RPBE, without dispersion, has the same sign as r²SCAN+rVV10.", "zero_point_term_to_add_eV": {"r²SCAN+rVV10": -0.32}}], "states": {"about": "All of these are r²SCAN+rVV10's, unless a key names another method. An atom's number is its place in the cell, and a bonded neighbour is any atom within about 1.3 times the sum of the covalent radii, which at a saddle can be a mere contact. Energies count from the surface before the step, with any arriving gas far away. Stiff vibrations are the harmonic ones above 1300 cm⁻¹, of the atoms around the reacting bonds alone. A slab's gap and edges are those of the whole thin slab at its k-points, surface states and underside included, so they aren't the material's own. Those points omit Γ, so they can overstate even the slab's gap, and serve only to compare states. Where a molecule has no bound empty level, its LUMO is a state of its box. The dipole is the whole cell's, and is positive where its positive end is on top.", "in_order": [{"state": "the surface before the step", "is": "a minimum", "energy_eV": 0.0, "lengths_Å": {"H116–H113": 2.81, "N114–N6": 3.11, "N114–H116": 1.01, "N6–H113": 1.02}, "stiff_vibrations_per_cm": [1557, 3447, 3499, 3593], "bonded_neighbours_Å": {"N6": "H113 1.02, Ga27 1.94, Ga26 1.94, Ga2 1.97", "H113": "N6 1.02", "N114": "H116 1.01, H115 1.01, Ga2 1.85", "H116": "N114 1.01"}, "bader_charges_e": {"N6": -1.48, "H113": 0.36, "N114": -1.3, "H116": 0.35}, "gap_eV": {"r²SCAN+rVV10": 2.67, "HSE06-D3(BJ)": 3.51}, "band_edges_from_the_vacuum_eV": {"r²SCAN+rVV10": {"highest_filled": -5.8, "lowest_empty": -3.12}, "HSE06-D3(BJ)": {"highest_filled": -6.24, "lowest_empty": -2.73}}, "dipole_e_Å": 0.21}, {"state": "the surface after the step", "is": "a minimum", "lengths_Å": {"N114–N6": 1.54}, "stiff_vibrations_per_cm": [3419], "bonded_neighbours_Å": {"N6": "N114 1.54, Ga26 1.89, Ga27 1.89, Ga2 2.01", "N114": "H115 1.02, N6 1.54, Ga2 1.87"}, "bader_charges_e": {"N6": -1.2, "N114": -0.82}, "gap_eV": {"r²SCAN+rVV10": 1.97, "HSE06-D3(BJ)": 2.86}, "band_edges_from_the_vacuum_eV": {"r²SCAN+rVV10": {"highest_filled": -5.28, "lowest_empty": -3.31}, "HSE06-D3(BJ)": {"highest_filled": -5.76, "lowest_empty": -2.9}}, "dipole_e_Å": 0.08}, {"state": "the leaving gas", "is": "a molecule of H₂", "lengths_Å": {"H116–H113": 0.74}, "stiff_vibrations_per_cm": [4431], "bonded_neighbours_Å": {"H113": "H116 0.74", "H116": "H113 0.74"}, "bader_charges_e": {"H113": 0.0, "H116": 0.0}, "homo_lumo_gap_eV": {"r²SCAN+rVV10": 10.91, "HSE06-D3(BJ)": 11.49}}]}, "structures": {"about": "Positions in Å of the reacting groups and the atoms that hold them, with the vacuum along +z. The slab is periodic in its plane, so two bonded atoms may be printed a cell apart. The minima and saddles are r²SCAN+rVV10's.", "the surface before the step": "Ga2 4.75 2.54 13.99; N6 4.77 4.50 13.87; Ga26 3.14 5.12 13.02; Ga27 6.39 5.13 13.03; H113 4.75 4.81 14.84; N114 4.47 2.04 15.75; H115 4.59 1.05 15.90; H116 5.00 2.53 16.47", "the surface after the step": "Ga2 4.77 2.50 13.84; N6 4.77 4.51 13.80; Ga26 3.14 5.13 13.07; Ga27 6.39 5.13 13.04; N114 4.67 3.83 15.17; H115 5.56 4.00 15.63"}, "run_times": ["relaxations with the learned potential PET-MAD and D3(BJ) (116 atoms): 81 s on 8 vCPUs (AMD EPYC).", "search for the step's paths with the learned potential PET-MAD and D3(BJ), 2 runs (116 atoms): 5,125 to 14,930 s each on 16 vCPUs (AMD EPYC, Intel Xeon).", "r²SCAN+rVV10 relaxation in our DFT code, with the learned potential PET-MAD choosing the steps, 2 runs (114 to 116 atoms): 140 to 166 s each on 16 vCPUs (AMD EPYC 9755, Intel Xeon).", "r²SCAN+rVV10 single point in our DFT code, with a search for lower electronic states, 2 runs (114 to 116 atoms): 92 to 116 s each on 16 vCPUs (AMD EPYC).", "r²SCAN+rVV10 search for saddles and their ends in our DFT code, with the learned potential PET-MAD choosing the steps, 2 runs (116 atoms): 1,275 to 8,212 s each on 16 vCPUs (AMD EPYC, Intel Xeon).", "search for the lowest product with the learned potential PET-MAD and D3(BJ) (116 atoms): 275 s on 16 vCPUs (AMD EPYC).", "r²SCAN+rVV10 relaxation of a molecule in our DFT code, with the learned potential PET-MAD choosing the steps (2 atoms): 9 s on 8 vCPUs (AMD EPYC).", "r²SCAN+rVV10 single point of a molecule in our DFT code, with a search for lower electronic states (2 atoms): 16 s on 8 vCPUs (AMD EPYC).", "rev-vdW-DF2 single point of a molecule in our DFT code, with a search for lower electronic states (2 atoms): 7 s on 8 vCPUs (AMD EPYC).", "RPBE single point of a molecule in our DFT code, with a search for lower electronic states (2 atoms): 8 s on 8 vCPUs (Intel Xeon).", "HSE06-D3(BJ) single point of a molecule in our DFT code, with a search for lower electronic states (2 atoms): 8 s on 8 vCPUs (AMD EPYC).", "ωB97M-V single point of a molecule in our DFT code, with a search for lower electronic states (2 atoms): 46 s on 8 vCPUs (Intel Xeon).", "rev-vdW-DF2 single point in our DFT code, with a search for lower electronic states, 2 runs (114 to 116 atoms): 103 to 104 s each on 16 vCPUs (AMD EPYC).", "RPBE single point in our DFT code, with a search for lower electronic states, 2 runs (114 to 116 atoms): 71 to 137 s each on 16 vCPUs (AMD EPYC, Intel Xeon).", "HSE06-D3(BJ) single point in our DFT code, with a search for lower electronic states, 2 runs (114 to 116 atoms): 615 to 1,495 s each on 16 vCPUs (AMD EPYC, Intel Xeon).", "ωB97M-V single point in our DFT code, with a search for lower electronic states, 2 runs (114 to 116 atoms): 2,474 to 3,515 s each on 16 vCPUs (AMD EPYC, Intel Xeon).", "r²SCAN+rVV10 force constants by finite differences in our DFT code, 2 runs (114 to 116 atoms): 951 to 1,122 s each on 16 vCPUs (Intel Xeon).", "r²SCAN+rVV10 force constants by finite differences in our DFT code (2 atoms): 31 s on 8 vCPUs (Intel Xeon)."]}